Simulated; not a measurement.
{"formula": "Zr2SiP3", "space_group": "P-4m2", "property": "relaxed structure and formation energy", "method": {"name": "r²SCAN", "program": "dft", "known_error": "On compounds other than oxides and halides in our tests, it missed measured formation enthalpies by 0.06 eV per atom and volumes by 1.6% on average. Its competing phases and elements may have used any of our builds. Put on one zero, their energies agreed within 0.13 meV per atom in nine of ten, but about one magnetic run in fifty ended in another state."}, "notes": ["A learned potential took the relaxation's first steps, and DFT finished it. No distortion of lower symmetry was looked for, except any that an order of spins or orbitals brings, so the crystal may be unstable against one.", "The hull is built from a list of measured and predicted phases of these elements, in the same method. Most of those were relaxed by a learned potential and then loosely by DFT, which in a few left the potential's cell as it was.", "In our tests the cohesive energies of 22 transition metals missed by 0.4 eV per atom on average, and a compound carries its elements' errors in proportion.", "The states at the Fermi level are averaged over about 0.1 eV.", "A label such as P1 counts that element's sites, in the structure's order.", "Our list of phases has no other structure of this formula, so none was compared."], "values": {"formation_energy_eV_per_atom": -0.994, "energy_above_hull_meV_per_atom": 105, "cohesive_energy_eV_per_atom": 5.36, "band_gap_eV": 0.0, "states_at_fermi_level_per_eV_per_atom": 0.27, "unenhanced_sommerfeld_coefficient_mJ_per_K2_per_mol_of_atoms": 0.63, "density_g_per_cm3": 4.97, "volume_Å3_per_atom": 16.89, "magnetic_order": "none", "dimensions_of_bonding": 3, "is_polar": false, "nearest_neighbours_Å": {"Si–P": 2.5, "Zr–P": 2.68}, "neighbours": {"Zr": "7 P (4 at 2.68, 1 at 2.78 and 2 at 2.81 Å), 2 Si at 2.81 Å and 4 Zr at 3.54 Å", "Si": "4 P at 2.50 Å and 4 Zr at 2.81 Å", "P1": "4 Si at 2.50 Å and 4 Zr at 2.81 Å", "P2": "5 Zr (4 at 2.68 and 1 at 2.78 Å)"}, "shortest_distances_of_other_pairs_Å": {"Si–Si": 3.54}, "lowest_mixture_of_other_formulas": [{"formula": "ZrP", "space_group": "P6_3/mmc", "share_of_atoms": 0.667, "formation_energy_eV_per_atom": -1.557, "structure_is_from": "the Materials Project"}, {"formula": "SiP", "space_group": "Cmc2_1", "share_of_atoms": 0.333, "formation_energy_eV_per_atom": -0.182, "structure_is_from": "the Materials Project"}], "energy_above_that_mixture_meV_per_atom": 105}, "structure": {"cell": {"a": 3.536, "c": 8.102}, "sites": [["Zr", "2g", 0, 0.5, 0.2694], ["Si", "1a", 0, 0, 0], ["P", "1b", 0.5, 0.5, 0], ["P", "2g", 0, 0.5, 0.6129]], "relaxed_in": "r²SCAN", "before_relaxation": {"source": "a guess, made by putting other elements into a structure that a learned potential had relaxed, and scaling its cell", "space_group": "P-4m2", "cell": {"a": 3.548, "c": 8.006}, "sites": [["Zr", "2g", 0, 0.5, 0.2633], ["Si", "1a", 0, 0, 0], ["P", "1b", 0.5, 0.5, 0], ["P", "2g", 0, 0.5, 0.6137]]}}, "notes_on_the_results": {"notes": ["Through its 7 P, Zr shares faces with 2 Zr, edges with 6 Zr and 2 Si, and corners with 8 Zr and 4 Si. Through its 4 P, Si shares edges with 4 Zr and 4 Si, and corners with 8 Zr and 4 Si (Si–P–Si 180°).", "The formation energy is relative to ω-Zr (lower in r²SCAN than its usual form), diamond Si and black P (measured enthalpies usually start from red P or else from white P, which lies higher).", "No lower state came from starting with parallel spins."]}, "run_times": {"relaxation_and_ground_state": ["The learned potential PET-MAD, first guess at the structure, which DFT may not use (6 atoms): 15 s on 4 vCPUs (AMD EPYC).", "r²SCAN single point, 5 runs (6 atoms): from 6 s (294 k-points, light settings) to 11 s (864 k-points) on 4 vCPUs (AMD EPYC), summing to 42 s.", "r²SCAN relaxation (6 atoms, 384 k-points, 5 steps): 16 s on 4 vCPUs (AMD EPYC).", "r²SCAN relaxation (6 atoms, 864 k-points, 4 steps): 10 s on 16 vCPUs (AMD EPYC).", "r²SCAN single point with band energies (6 atoms, 432 k-points, bands at 214 k-points): 11 s on 4 vCPUs (AMD EPYC).", "Together these used 8.3 vCPU-minutes."]}}